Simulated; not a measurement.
{"title": "Selective deposition: a molecule's loss from a full layer of EtI [iodoethane] on bare Mo(110), by H₂ [hydrogen]", "notation": "A star marks what is bound to the surface. Where an atom or a bond is called the face's, it may be the layer's.", "scope": "Only a few sorts of loss were searched, and “the by-product” is whatever leaves the layer. The co-reactant has to react within the layer. Any that splits elsewhere on the metal and diffuses in is left out. No other isomer of what leaves was searched.", "series": [{"series": "Selective deposition: a molecule's loss from a layer of EtI [iodoethane] on each surface, by H₂ [hydrogen]", "what_changes": "the surface"}, {"series": "Selective deposition: a molecule's loss from a layer of each inhibitor on bare Mo(110), by H₂ [hydrogen]", "what_changes": "the inhibitor"}, {"series": "Selective deposition: a molecule's loss from a layer of EtI [iodoethane] on bare Mo(110), by each co-reactant", "what_changes": "the co-reactant"}], "method": {"slab": "The slab was cut from the bulk crystal, with 4 atomic layers. The lowest 2 are held at the bulk's places. Its pattern was then repeated in a wider cell. It carries a layer of C₂H₅ and I from EtI, held by C–Mo bonds (EtI → C₂H₅* + I*), with 4 in the cell, or 2.6 per nm². Learned potentials proposed that packing, and it's full by our own criterion. For each sort of loss up to three molecules were tried, from the half that the potential finds better held (or the nearest pairs, for a disulfide), and the easiest is given. A weaker one may go sooner, and the last ones later. For this record DFT relaxed all but the 44 held atoms of the slab's 120 (Mo₈₈C₈H₂₀I₄), in a periodic cell of 12.96 by 13.34 Å at 117° (1.54 nm²) that is 25 Å high.", "dft": "Plane-wave PAW DFT, with a cutoff of 510 eV (around which the plane waves fade out), a 2×2 mesh of k-points shifted from Γ by 0.5 and 0.5 of a step, Gaussian smearing of 0.2 eV and a dipole correction. Each gas is one molecule in a box, at the same cutoff. Structures were converged on r²SCAN+rVV10's own forces, to 0.03 eV/Å unless a doubt says otherwise, by our optimiser, in which a learned potential only chooses the next point. Each energy is then a single point with a search for lower electronic states, magnetic ones included. The values in optB88-vdW, rev-vdW-DF2 and RPBE are such single points on r²SCAN+rVV10's structures, and not those methods' own minima or saddles. RPBE has no dispersion term, so can put a state that dispersion binds, as it does a large adsorbed molecule, far too high.", "search_for_poses": "The bound state is the lowest unreacted one that the searches for reactions met, so only places near the reacting sites were tried.", "search_for_reactions": "The sorts of reaction were chosen by rule, from the molecule's groups and the face's sites. Each was searched with the potential PET-MAD (PET-MAD-S 1.6, learned from r²SCAN without spin), with D3(BJ) added, from many docked starts at a few sites of each kind, by climbing from half-made bonds and by driving them. DFT followed the likeliest paths of the likeliest sorts, going by their tops and by how firmly their products are held. A product is its own path's, and a lower one may lie at another site. A saddle has a negative curvature in DFT, and was followed down on both sides. No barrier was searched for between the gas, the bound state and a path's own start. A lower path, or another reaction altogether, may exist.", "warnings": "The optimiser's points go through the program's interface for dynamics, which can warn of a trajectory's energy whenever the search jumps to an unrelated structure. A real change of electronic state at a given structure shows against its single point, and is then listed as a doubt.", "states": "All of these are r²SCAN+rVV10's, unless a key names another method. An atom's number is its place in the cell, and a bonded neighbour is any atom within about 1.3 times the sum of the covalent radii, which at a saddle can be a mere contact. Energies count from the surface before the step, with any arriving gas far away. An imaginary wavenumber is from DFT's curvature along a direction that the optimiser's model gave, so its size is a lower limit. Where a molecule has no bound empty level, its LUMO is a state of its box. The dipole is the whole cell's, and is positive where its positive end is on top. Lists of vibrations hold the other atoms still, and so can give a smaller imaginary one. Positions are those of the molecule and the atoms that hold it, with the vacuum along +z."}, "known_errors": ["This method's transition states missed our check against measurements: r²SCAN+rVV10 put 18 of 19, mostly of small molecules on silicon and metals, lower against the gas than experiments do, and was off by 0.38 eV on average (76% of their mean size, or 3.7 decades in a rate at 250 °C), and rev-vdW-DF2 by 0.30 eV (59%). A second check judged r²SCAN+rVV10's mean errors by pass marks that we fixed beforehand. Its measurements are mostly of small molecules, and its desorptions mostly of weakly bound ones, near 200 K. The 55 free-energy barriers to desorption from metals were 22% off, mostly too high, which passes, but is no better than guessing one value for all (rev-vdW-DF2 was 30% off, mostly too low, and misses). Without Au and Ag r²SCAN+rVV10's error is 32%, which would miss. The 31 on bare oxides and graphite were 18% off, which passes (rev-vdW-DF2 was 29% off, and misses). The 20 prefactors of desorption were 1.5 decades off, mostly too high, which only just passes, but is no better than guessing one value for all. The 16 free-energy barriers to a first reaction on metals were 26% off, mostly too low, which misses (rev-vdW-DF2 was 26% off, mostly too low, and misses). The 14 free-energy barriers to a layer's decomposition on metals were 51% off, mostly too high, which misses, and is no better than guessing one value for all (rev-vdW-DF2 was 50% off, and misses). The worst was four times too high, in a perfect layer that left its fragments no free site, and 3 more layers gave no value. The 10 chances that a precursor reacts at a collision were 4.2 decades off, too high in 8, which misses, and is no better than guessing one value for all (rev-vdW-DF2 was 4.0 decades off, too high in 8, and misses). About half of those references are our estimates from the dose that saturates a face, whereas the calculation is for its best site. The 12 chances that H₂ or CH₄ reacts at a collision with a metal were 1.6 decades off, too high in 12, which passes (rev-vdW-DF2 was 1.0 decades off, too high in 10, and passes). The 43 full layers' densities were 27% off, which misses. On metals the outcome was right for 42 of 43 molecules that react on heating, and 18 of 27 that leave whole, which misses. Another 5 of its slowest cases hadn't ended. No rate was checked for a precursor of Mo, Ru or Hf, on a native oxide, or for any precursor on a layer.", "Outside the rates, energies are electronic ones, extrapolated to no smearing, with no zero-point, thermal or entropy terms and no spin–orbit coupling. They hold for this slab and coverage, and the slab's size wasn't varied for this case.", "The layer is one small, perfect patch, and its neighbours' rearranging adds noise to every energy. A molecule beside a gap, a step or an earlier loss may go much sooner. One that has made further bonds to the face or to its neighbours, which this layer leaves out, may go much later.", "These are calculated steps on ideal slabs, and no forecast of whether or where a film grows, even where the methods agree. A rule that we built on such steps called 22 of 50 published cases of selective deposition rightly (44%), where always saying “no selectivity” gets 25."], "doubts": ["Some of these results are doubtful; see the notes after them."], "binding": {"value": {"quantity": "adsorption energy, which is negative where it binds. With its sign turned it's the barrier to desorption, if none lies in the way of adsorption", "eV": {"r²SCAN+rVV10": -0.05, "optB88-vdW": -0.08, "rev-vdW-DF2": -0.06, "RPBE": 0.02}, "agreement": "The slab's 3 methods with dispersion agree on the sign, and span 0.03 eV, about a value near zero."}, "held_by": "no bond or hydrogen bond, going by distances", "shortest_distances_Å": {"its H to the face's I": 3.48}, "states": {"the surface alone": {"bonded_neighbours_Å": {"H103": "C98 1.12, Mo87 2.16", "I112": "Mo82 2.83, Mo81 2.84, Mo86 2.99"}, "bader_charges_e": {"H103": -0.04, "I112": -0.48}, "work_function_eV": 3.45, "dipole_e_Å": 1.18}, "the free molecule": {"bonded_neighbours_Å": {"H121": "H122 0.74", "H122": "H121 0.74"}, "bader_charges_e": {"H121": 0.0, "H122": 0.0}, "homo_lumo_gap_eV": {"r²SCAN+rVV10": 10.91}}, "the bound molecule": {"bonded_neighbours_Å": {"H103": "C98 1.12, Mo87 2.16", "I112": "Mo82 2.83, Mo81 2.84, Mo86 3.00", "H121": "H122 0.74", "H122": "H121 0.74"}, "bader_charges_e": {"H103": -0.04, "I112": -0.48, "H121": 0.0, "H122": 0.0, "sum over the atoms from the gas": -0.01}, "work_function_eV": 3.45, "dipole_e_Å": 1.18}}, "vibrations": {"method": "r²SCAN+rVV10, harmonic, with imaginary wavenumbers written as negative", "moving_atoms": "H2", "zero_point_energy_less_the_reactants_eV": 0.03, "wavenumbers_per_cm": [4390, 149, 135, 106, 85, 59]}, "positions_Å": "Mo81 15.66 0.58 12.59; Mo82 15.28 -2.13 12.58; Mo86 12.97 -0.04 12.69; Mo87 12.59 -2.74 12.61; C98 13.21 -4.30 14.40; H103 12.99 -3.23 14.67; I112 14.79 -0.70 14.97; H121 12.27 -2.74 17.66; H122 12.68 -2.46 17.11"}, "reactions": [{"sort": "the group's replacement by the co-reactant", "equation": "C₂H₅* + H₂ → C₂H₆ + H*", "reacting_bonds": {"where_the_path's_search_began": "at a Mo atom bonded to two C and ten Mo, for the second molecule that was tried", "bonds_to_form": ["H122–C114"], "bonds_to_break": ["H121–H122"], "pairs_that_the_search_drew_together": ["H121–Mo68"], "bonds_free_to_break_or_stay": ["C113–Mo68", "C114–Mo68", "C114–Mo86", "C114–Mo88"]}, "outcome": "4 saddles were found on the path.", "doubts": ["Some of these results are doubtful; see the notes after them."], "values": [{"quantity": "barrier, from the bound molecule to the highest saddle", "eV": {"r²SCAN+rVV10": 0.49, "optB88-vdW": 0.56, "rev-vdW-DF2": 0.54, "RPBE": 0.74}, "agreement": "The slab's 3 methods with dispersion span 0.07 eV, or 14% of r²SCAN+rVV10's value."}, {"quantity": "energy of the highest saddle, from the reactants apart", "eV": {"r²SCAN+rVV10": 0.43, "optB88-vdW": 0.48, "rev-vdW-DF2": 0.48, "RPBE": 0.76}, "agreement": "The slab's 3 methods with dispersion agree on the sign, and span 0.05 eV, or 12% of r²SCAN+rVV10's value. RPBE, without dispersion, has the same sign as r²SCAN+rVV10."}, {"quantity": "largest rise to a saddle on the path itself, between the two states that give it in r²SCAN+rVV10", "definition": "The energy of saddle 2 less that of intermediate 1. It's the path's largest rise from a minimum to a later saddle.", "eV": {"r²SCAN+rVV10": 1.43, "optB88-vdW": 1.33, "rev-vdW-DF2": 1.33, "RPBE": 1.26}, "agreement": "The slab's 3 methods with dispersion span 0.10 eV, or 7% of r²SCAN+rVV10's value."}, {"quantity": "reaction energy with all the products on the surface, from the reactants apart", "eV": {"r²SCAN+rVV10": -0.83, "optB88-vdW": -0.86, "rev-vdW-DF2": -0.77, "RPBE": -1.08}, "agreement": "The slab's 3 methods with dispersion agree on the sign, and span 0.09 eV, or 11% of r²SCAN+rVV10's value. RPBE, without dispersion, has the same sign as r²SCAN+rVV10."}, {"quantity": "reaction energy with the by-product in the gas, from the reactants apart", "eV": {"r²SCAN+rVV10": -0.51, "optB88-vdW": -0.5, "rev-vdW-DF2": -0.5, "RPBE": -1.28}, "agreement": "The slab's 3 methods with dispersion agree on the sign, and span 0.01 eV, or 2% of r²SCAN+rVV10's value. RPBE, without dispersion, has the same sign as r²SCAN+rVV10."}, {"quantity": "desorption energy of the by-product, which includes the surface's relaxation afterwards, with no barrier searched for", "eV": {"r²SCAN+rVV10": 0.32, "optB88-vdW": 0.36, "rev-vdW-DF2": 0.28, "RPBE": -0.2}, "agreement": "The slab's 3 methods with dispersion agree on the sign, and span 0.08 eV, or 25% of r²SCAN+rVV10's value. RPBE, without dispersion, has the opposite sign to r²SCAN+rVV10."}], "notes": ["Where two minima follow each other on the path, the saddle between them wasn't located. They can differ in conformation or in bonding."], "states": [{"state": "the path's start", "is": "a minimum", "energy_eV": -0.05, "lengths_Å": {"H122–C114": 4.35, "H121–H122": 0.74, "H121–Mo68": 5.78, "C113–Mo68": 2.53, "C114–Mo68": 2.26, "C114–Mo86": 2.6, "C114–Mo88": 2.43}, "bonded_neighbours_Å": {"Mo68": "H116 2.05, C114 2.26, C113 2.53, 10 Mo at 2.70 to 3.19", "Mo86": "C114 2.60, 10 Mo at 2.71 to 3.15, I112 3.00", "Mo88": "H119 2.13, C114 2.43, 10 Mo at 2.63 to 3.16", "C113": "H115 1.09, H117 1.09, H116 1.15, C114 1.52, Mo68 2.53", "C114": "H118 1.10, H119 1.13, C113 1.52, Mo68 2.26, Mo88 2.43, Mo86 2.60", "H121": "H122 0.74", "H122": "H121 0.74"}, "bader_charges_e": {"Mo68": 0.26, "Mo86": 0.2, "Mo88": 0.14, "C113": -0.03, "C114": -0.45, "H121": 0.0, "H122": 0.0, "sum over the atoms from the gas": -0.01}, "work_function_eV": 3.45, "dipole_e_Å": 1.18}, {"state": "saddle 1", "is": "a saddle", "energy_eV": 0.43, "lengths_Å": {"H122–C114": 3.4, "H121–H122": 0.77, "H121–Mo68": 3.53, "C113–Mo68": 2.6, "C114–Mo68": 2.29, "C114–Mo86": 2.62, "C114–Mo88": 2.39}, "angles_deg": {"H121–H122–C114": 117, "Mo68–C114–H122": 61, "Mo86–C114–H122": 79, "Mo88–C114–H122": 131}, "imaginary_wavenumber_per_cm": 337, "bonded_neighbours_Å": {"Mo68": "H116 2.13, C114 2.29, C113 2.60, 10 Mo at 2.70 to 3.23", "Mo86": "C114 2.62, 10 Mo at 2.72 to 3.16, I112 2.99", "Mo88": "H119 2.09, C114 2.39, 10 Mo at 2.63 to 3.15", "C113": "H117 1.09, H115 1.09, H116 1.13, C114 1.52, Mo68 2.60", "C114": "H118 1.10, H119 1.13, C113 1.52, Mo68 2.29, Mo88 2.39, Mo86 2.62", "H121": "H122 0.77", "H122": "H121 0.77"}, "bader_charges_e": {"Mo68": 0.24, "Mo86": 0.2, "Mo88": 0.16, "C113": -0.01, "C114": -0.45, "H121": -0.03, "H122": -0.05}, "work_function_eV": 3.43, "dipole_e_Å": 1.2}, {"state": "intermediate 1", "is": "a minimum", "energy_eV": -1.22, "lengths_Å": {"H122–C114": 2.88, "H121–H122": 2.14, "H121–Mo68": 1.94, "C113–Mo68": 3.1, "C114–Mo68": 2.29, "C114–Mo86": 2.65, "C114–Mo88": 2.44}, "bonded_neighbours_Å": {"Mo68": "H121 1.94, H122 2.11, C114 2.29, 10 Mo at 2.67 to 3.21", "Mo86": "C114 2.65, 10 Mo at 2.70 to 3.14, I112 3.00", "Mo88": "H119 2.03, C114 2.44, 10 Mo at 2.63 to 3.17", "C113": "H115 1.09, H116 1.09, H117 1.10, C114 1.54", "C114": "H118 1.12, H119 1.14, C113 1.54, Mo68 2.29, Mo88 2.44, Mo86 2.65", "H121": "Mo72 1.91, Mo68 1.94, Mo69 2.05", "H122": "Mo69 1.92, Mo87 1.92, Mo68 2.11"}, "bader_charges_e": {"Mo68": 0.5, "Mo86": 0.21, "Mo88": 0.16, "C113": 0.04, "C114": -0.43, "H121": -0.45, "H122": -0.45}, "work_function_eV": 3.52, "dipole_e_Å": 1.13, "other_bonds_since_the_reactants": "Mo68–H122, Mo69–H121, Mo69–H122, Mo72–H121 and Mo87–H122 formed, and Mo68–H116 parted"}, {"state": "saddle 2", "is": "a saddle", "energy_eV": 0.2, "lengths_Å": {"H122–C114": 3.11, "H121–H122": 0.9, "H121–Mo68": 1.81, "C113–Mo68": 3.3, "C114–Mo68": 2.33, "C114–Mo86": 2.55, "C114–Mo88": 2.42}, "angles_deg": {"H121–H122–C114": 24, "Mo68–C114–H122": 37, "Mo86–C114–H122": 94, "Mo88–C114–H122": 98}, "imaginary_wavenumber_per_cm": 481, "bonded_neighbours_Å": {"Mo68": "H121 1.81, H122 1.88, C114 2.33, 10 Mo at 2.67 to 3.24", "Mo86": "H118 2.07, C114 2.55, 10 Mo at 2.67 to 3.18, I112 3.00", "Mo88": "H119 1.97, C114 2.42, 10 Mo at 2.63 to 3.15", "C113": "H115 1.09, H116 1.09, H117 1.10, C114 1.54", "C114": "H118 1.13, H119 1.16, C113 1.54, Mo68 2.33, Mo88 2.42, Mo86 2.55", "H121": "H122 0.90, Mo68 1.81", "H122": "H121 0.90, Mo68 1.88"}, "bader_charges_e": {"Mo68": 0.39, "Mo86": 0.19, "Mo88": 0.14, "C113": 0.05, "C114": -0.42, "H121": -0.1, "H122": -0.14}, "work_function_eV": 3.5, "dipole_e_Å": 1.14, "other_bonds_since_the_reactants": "Mo68–H116 parted"}, {"state": "intermediate 2", "is": "a minimum", "energy_eV": -1.22, "lengths_Å": {"H122–C114": 3.13, "H121–H122": 2.15, "H121–Mo68": 2.11, "C113–Mo68": 3.1, "C114–Mo68": 2.29, "C114–Mo86": 2.64, "C114–Mo88": 2.44}, "other_bonds_since_the_reactants": "Mo68–H122, Mo69–H121, Mo69–H122, Mo72–H122 and Mo87–H121 formed, and Mo68–H116 parted"}, {"state": "saddle 3", "is": "a saddle", "energy_eV": -1.16, "lengths_Å": {"H122–C114": 2.67, "H121–H122": 2.71, "H121–Mo68": 2.04, "C113–Mo68": 3.15, "C114–Mo68": 2.29, "C114–Mo86": 2.59, "C114–Mo88": 2.44}, "angles_deg": {"H121–H122–C114": 64, "Mo68–C114–H122": 44, "Mo86–C114–H122": 110, "Mo88–C114–H122": 87}, "imaginary_wavenumber_per_cm": 254, "bonded_neighbours_Å": {"Mo68": "H122 1.87, H121 2.04, C114 2.29, 10 Mo at 2.69 to 3.22", "Mo86": "H118 2.13, C114 2.59, 10 Mo at 2.72 to 3.14, I112 3.00", "Mo88": "H119 2.03, C114 2.44, 10 Mo at 2.63 to 3.16", "C113": "H116 1.09, H115 1.09, H117 1.10, C114 1.54", "C114": "H118 1.12, H119 1.15, C113 1.54, Mo68 2.29, Mo88 2.44, Mo86 2.59", "H121": "Mo69 1.91, Mo87 1.98, Mo68 2.04", "H122": "Mo72 1.84, Mo68 1.87"}, "bader_charges_e": {"Mo68": 0.53, "Mo86": 0.2, "Mo88": 0.15, "C113": 0.05, "C114": -0.43, "H121": -0.47, "H122": -0.44}, "work_function_eV": 3.53, "dipole_e_Å": 1.12, "other_bonds_since_the_reactants": "Mo69–H121, Mo72–H122 and Mo87–H121 formed, and Mo68–H116 parted"}, {"state": "intermediate 3", "is": "a minimum", "energy_eV": -1.26, "lengths_Å": {"H122–C114": 2.67, "H121–H122": 3.23, "H121–Mo68": 2.04, "C113–Mo68": 3.11, "C114–Mo68": 2.29, "C114–Mo86": 2.59, "C114–Mo88": 2.46}, "bonded_neighbours_Å": {"Mo68": "H122 1.98, H121 2.04, C114 2.29, 10 Mo at 2.69 to 3.19", "Mo86": "H118 2.17, C114 2.59, 10 Mo at 2.69 to 3.14, I112 3.01", "Mo88": "H119 2.04, C114 2.46, 10 Mo at 2.63 to 3.17", "C113": "H116 1.09, H115 1.09, H117 1.10, C114 1.54", "C114": "H118 1.12, H119 1.15, C113 1.54, Mo68 2.29, Mo88 2.46, Mo86 2.59", "H121": "Mo69 1.90, Mo87 2.00, Mo68 2.04", "H122": "Mo72 1.89, Mo68 1.98, Mo71 1.99"}, "bader_charges_e": {"Mo68": 0.49, "Mo86": 0.21, "Mo88": 0.15, "C113": 0.04, "C114": -0.43, "H121": -0.47, "H122": -0.47}, "work_function_eV": 3.53, "dipole_e_Å": 1.12, "other_bonds_since_the_reactants": "Mo68–H122, Mo69–H121, Mo71–H122, Mo72–H122 and Mo87–H121 formed, and Mo68–H116 parted"}, {"state": "intermediate 4", "is": "a minimum", "energy_eV": -0.9, "lengths_Å": {"H122–C114": 2.27, "H121–H122": 3.54, "H121–Mo68": 2.04, "C113–Mo68": 3.04, "C114–Mo68": 2.33, "C114–Mo86": 2.52, "C114–Mo88": 2.54}, "other_bonds_since_the_reactants": "Mo68–H122, Mo69–H121, Mo71–H122, Mo87–H121 and Mo88–H122 formed, and Mo68–H116 parted"}, {"state": "saddle 4", "is": "a saddle", "energy_eV": -0.19, "lengths_Å": {"H122–C114": 1.48, "H121–H122": 3.28, "H121–Mo68": 2.03, "C113–Mo68": 3.52, "C114–Mo68": 2.54, "C114–Mo86": 3.39, "C114–Mo88": 2.63}, "angles_deg": {"H121–H122–C114": 67, "Mo68–C114–H122": 49, "Mo86–C114–H122": 92, "Mo88–C114–H122": 51}, "imaginary_wavenumber_per_cm": 1011, "bonded_neighbours_Å": {"Mo68": "H122 1.92, H121 2.03, C114 2.54, 10 Mo at 2.69 to 3.20", "Mo86": "10 Mo at 2.59 to 3.17, I112 2.92", "Mo88": "H122 2.04, C114 2.63, 10 Mo at 2.65 to 3.18", "C113": "H115 1.09, H116 1.09, H117 1.09, C114 1.52", "C114": "H118 1.09, H119 1.11, C113 1.52, Mo68 2.54, Mo88 2.63", "H121": "Mo69 1.91, Mo87 2.02, Mo68 2.03", "H122": "Mo68 1.92, Mo88 2.04"}, "bader_charges_e": {"Mo68": 0.3, "Mo86": 0.11, "Mo88": 0.14, "C113": 0.05, "C114": -0.28, "H121": -0.48, "H122": -0.19}, "work_function_eV": 3.48, "dipole_e_Å": 1.16, "other_bonds_since_the_reactants": "Mo69–H121 and Mo87–H121 formed, and Mo68–H116 parted"}, {"state": "the path's end", "is": "a minimum", "energy_eV": -0.83, "lengths_Å": {"H122–C114": 1.09, "H121–H122": 2.64, "H121–Mo68": 2.05, "C113–Mo68": 4.62, "C114–Mo68": 3.62, "C114–Mo86": 4.57, "C114–Mo88": 4.52}, "bonded_neighbours_Å": {"Mo68": "H121 2.05, 10 Mo at 2.66 to 3.17", "Mo86": "10 Mo at 2.66 to 3.16, I112 2.88", "Mo88": "10 Mo at 2.63 to 3.16", "C113": "H117 1.09, H115 1.09, H116 1.09, C114 1.52", "C114": "H122 1.09, H118 1.09, H119 1.10, C113 1.52", "H121": "Mo69 1.91, Mo87 1.99, Mo68 2.05", "H122": "C114 1.09"}, "bader_charges_e": {"Mo68": 0.12, "Mo86": 0.09, "Mo88": -0.04, "C113": 0.05, "C114": 0.03, "H121": -0.47, "H122": -0.01}, "work_function_eV": 3.57, "dipole_e_Å": 1.08, "other_bonds_since_the_reactants": "Mo69–H121 and Mo87–H121 formed, and Mo68–H116 and Mo88–H119 parted"}, {"state": "the surface after the step", "is": "a minimum", "lengths_Å": {"H121–Mo68": 2.04}, "bonded_neighbours_Å": {"Mo68": "H121 2.04, 10 Mo at 2.64 to 3.16", "Mo86": "10 Mo at 2.66 to 3.15, I112 2.88", "Mo88": "10 Mo at 2.63 to 3.15", "H121": "Mo69 1.92, Mo87 2.01, Mo68 2.04"}, "bader_charges_e": {"Mo68": 0.09, "Mo86": 0.09, "Mo88": -0.05, "H121": -0.48}, "work_function_eV": 3.59, "dipole_e_Å": 1.07, "other_bonds_since_the_reactants": "Mo69–H121 and Mo87–H121 formed"}, {"state": "the leaving gas", "is": "a molecule of C₂H₆", "lengths_Å": {"H122–C114": 1.09}, "bonded_neighbours_Å": {"C113": "H116 1.09, H115 1.09, H117 1.09, C114 1.52", "C114": "H119 1.09, H118 1.09, H122 1.09, C113 1.52", "H122": "C114 1.09"}, "bader_charges_e": {"C113": 0.06, "C114": 0.06, "H122": -0.02}, "homo_lumo_gap_eV": {"r²SCAN+rVV10": 8.37}}], "vibrations_at_its_top": {"method": "r²SCAN+rVV10, harmonic, with imaginary wavenumbers written as negative", "moving_atoms": "C2H8", "zero_point_energy_less_the_reactants_eV": 0.11, "wavenumbers_per_cm": [3856, 3097, 3027, 2891, 2666, 2592, 2528, 1521, 1420, 1382, 1354, 1211, 1159, 1124, 1033, 995, 977, 942, 676, 608, 527, 460, 396, 386, 341, 270, 226, 150, 126, -341]}, "positions_Å": {"saddle 1": "Mo68 4.18 11.37 12.69; Mo86 6.87 11.82 12.69; Mo88 4.64 14.03 12.59; C113 4.09 11.74 15.26; C114 5.06 12.57 14.43; H115 4.60 11.12 16.00; H116 3.46 11.01 14.67; H117 3.33 12.36 15.75; H118 6.09 12.43 14.81; H119 4.89 13.67 14.63; H121 4.38 8.89 15.19; H122 4.87 9.18 14.68", "the surface after the step": "Mo68 4.21 11.34 12.59; Mo69 3.80 8.67 12.65; Mo86 6.89 11.84 12.63; Mo87 6.49 9.15 12.66; Mo88 4.61 14.01 12.59; H121 4.92 9.81 13.73"}, "notes_on_the_results": {"doubts": ["At saddle 1 none of the step's own bonds is clearly forming or breaking: each is either well beyond a bond's length or little changed by the unstable mode, in which H121 moves most. So it's either a very loose saddle or that of another motion on the way, such as a group's turning. Values that rest on it are this path's, and a better path may lie lower.", "At saddle 2 none of the step's own bonds is clearly forming or breaking: each is either well beyond a bond's length or little changed by the unstable mode, in which H121 moves most. So it's either a very loose saddle or that of another motion on the way, such as a group's turning. Values that rest on it are this path's, and a better path may lie lower."]}}], "rates": {"about": "Rates are by transition-state theory, from each named method's energies on r²SCAN+rVV10's structures, with a value for each temperature. The spread is the range of the methods' logarithms. rev-vdW-DF2 and optB88-vdW are close kin, so their agreement shows little. Gases are ideal, with their translation, rigid rotation, symmetry number and spin. Calculated vibrations are r²SCAN+rVV10's harmonic ones, of the whole molecule and of the surface's light atoms that it engages. A small imaginary one counts as real, and any under 50 cm⁻¹ is raised to that. Every site is taken to cover 0.2 nm², to match the calculated one, to ignore its neighbours and to trap each molecule that strikes it while it's empty. Desorption follows from that by detailed balance. “At once” marks a constant over kT/h, about 10¹³ s⁻¹, where this theory fails and no spread is given. A reaction's rate is how fast an unreacted site is converted for good, if that were its only reaction. A layer's group that leaves as a molecule counts as lost only once it's in the gas. The rate includes the wait for a molecule, so it can't exceed the collisions, and methods that all reach that limit may still differ on the barrier. Tunnelling, other conformers and a weakly bound molecule's free gliding are left out, so the spread isn't the whole error. These are single steps on an ideal face, and not rates of growth.", "celsius": [150, 250, 350, 450], "gas_pressure_Pa": 10, "log10_collisions_with_a_site_per_second": [5.3, 5.2, 5.2, 5.1], "the_whole_molecule": {"vibrations": "calculated", "entropy_of_adsorption_J_per_mol_K_at_250_C_and_1_bar": -52, "desorption": {"log10_prefactor_per_second_at_250_C": 11.7, "log10_rate_constant_per_second": {"r²SCAN+rVV10": [12.1, 12.1, 12.0, 11.9], "rev-vdW-DF2": [12.0, 12.0, 11.9, 11.9], "optB88-vdW": [11.8, 11.8, 11.8, 11.7], "spread": [0.3, 0.3, 0.2, 0.2]}}, "log10_share_of_sites_taken_if_it_did_not_react": {"r²SCAN+rVV10": [-6.9, -6.9, -6.8, -6.8], "rev-vdW-DF2": [-6.8, -6.8, -6.8, -6.7], "optB88-vdW": [-6.6, -6.6, -6.6, -6.6], "spread": [0.3, 0.3, 0.2, 0.2]}}, "reactions": [{"equation": "C₂H₅* + H₂ → C₂H₆ + H*", "note": "Its path passes through a minimum at -1.22 eV in r²SCAN+rVV10, and its rate includes the wait there, with another state's vibrations standing in for that minimum's.", "vibrations": "calculated", "over_its_transition_state_from_the_bound_molecule": {"log10_prefactor_per_second_at_250_C": 9.8, "arrhenius_activation_energy_eV_at_250_C": {"r²SCAN+rVV10": 0.49, "rev-vdW-DF2": 0.55, "optB88-vdW": 0.57}, "log10_rate_constant_per_second": {"r²SCAN+rVV10": [3.9, 5.1, 5.8, 6.4], "rev-vdW-DF2": [3.3, 4.5, 5.4, 6.0], "optB88-vdW": [3.0, 4.3, 5.2, 5.8], "spread": [0.9, 0.8, 0.6, 0.6]}}, "log10_reverse_rate_constant_per_second": {"r²SCAN+rVV10": [-3.0, -0.4, 1.4, 2.6], "rev-vdW-DF2": [-2.9, -0.3, 1.5, 2.7], "optB88-vdW": [-3.9, -1.1, 0.8, 2.2], "spread": [1.0, 0.8, 0.7, 0.5]}, "desorption_of_its_by_product": {"log10_prefactor_per_second_at_250_C": 13.6, "arrhenius_activation_energy_eV_at_250_C": {"r²SCAN+rVV10": 0.22, "rev-vdW-DF2": 0.18, "optB88-vdW": 0.26}, "log10_rate_constant_per_second": {"r²SCAN+rVV10": [10.9, 11.4, 11.7, 12.0], "rev-vdW-DF2": [11.4, 11.8, 12.1, 12.3], "optB88-vdW": [10.4, 11.0, 11.4, 11.7], "spread": [1.0, 0.8, 0.7, 0.6]}}, "log10_chance_that_a_colliding_molecule_reacts_before_it_leaves": {"r²SCAN+rVV10": [-8.2, -7.0, -6.2, -5.6], "rev-vdW-DF2": [-8.8, -7.5, -6.6, -5.9], "optB88-vdW": [-8.8, -7.5, -6.6, -5.9], "spread": [0.6, 0.5, 0.4, 0.3]}, "log10_rate_per_site_per_second": {"r²SCAN+rVV10": [-4.1, -1.8, -1.0, -0.4], "rev-vdW-DF2": [-3.6, -2.3, -1.4, -0.8], "optB88-vdW": [-3.6, -2.3, -1.4, -0.8], "spread": [0.5, 0.5, 0.4, 0.4]}}]}, "notes_on_the_results": {"doubts": ["The layer is crowded, in that its weakest molecule gains 0.7 eV less than a lone one in r²SCAN+rVV10. Any one molecule's loss can relieve that, so a fast loss may only thin the layer."]}, "run_times": ["r²SCAN+rVV10 relaxation, with the learned potential PET-MAD choosing the steps, 8 runs (114 to 122 atoms): 258 to 1,324 s each on 16 vCPUs (Intel Xeon).", "r²SCAN+rVV10 single point, with a search for lower electronic states, 21 runs (114 to 122 atoms): 805 to 3,070 s each on 16 vCPUs (AMD EPYC, Intel Xeon).", "r²SCAN+rVV10 relaxation of a molecule in the DFT code, with the learned potential PET-MAD choosing the steps, 3 runs (2 to 8 atoms): 14 to 29 s each on 8 vCPUs (AMD EPYC, Intel Xeon).", "r²SCAN+rVV10 single point of a molecule in the DFT code, with a search for lower electronic states, 3 runs (2 to 8 atoms): 15 to 26 s each on 8 vCPUs (AMD EPYC, Intel Xeon).", "search for the step's paths with the learned potential PET-MAD and D3(BJ) (122 atoms): 2,645 s on 32 vCPUs (AMD EPYC).", "r²SCAN+rVV10 search for saddles and their ends in the DFT code, with the learned potential PET-MAD choosing the steps, 6 runs (122 atoms): 7,581 to 22,065 s each on 16 vCPUs (Intel Xeon).", "anneals by molecular dynamics, and relaxations with a learned potential, and not DFT, 2 runs (114 atoms): 58 to 86 s each on one shared H100.", "rev-vdW-DF2 single point of a molecule in the DFT code, with a search for lower electronic states, 3 runs (2 to 8 atoms): 9 to 25 s each on 8 vCPUs (AMD EPYC, Intel Xeon).", "optB88-vdW single point of a molecule in the DFT code, with a search for lower electronic states, 3 runs (2 to 8 atoms): 10 to 24 s each on 8 vCPUs (AMD EPYC, Intel Xeon).", "RPBE single point of a molecule in the DFT code, with a search for lower electronic states, 3 runs (2 to 8 atoms): 5 to 16 s each on 8 vCPUs (AMD EPYC, Intel Xeon).", "rev-vdW-DF2 single point, with a search for lower electronic states (120 atoms): 602 s on 16 vCPUs (Intel Xeon).", "optB88-vdW single point, with a search for lower electronic states (120 atoms): 597 s on 16 vCPUs (Intel Xeon).", "RPBE single point, with a search for lower electronic states (120 atoms): 665 s on 16 vCPUs (Intel Xeon).", "rev-vdW-DF2 single points on 9 structures in the DFT code, with a search for lower electronic states (122 atoms): 4,203 s on 16 vCPUs (Intel Xeon).", "optB88-vdW single points on 9 structures in the DFT code, with a search for lower electronic states (122 atoms): 4,780 s on 16 vCPUs (Intel Xeon).", "RPBE single points on 9 structures in the DFT code, with a search for lower electronic states (122 atoms): 10,063 s on 16 vCPUs (Intel Xeon).", "rev-vdW-DF2 single points on 4 structures in the DFT code, with a search for lower electronic states (122 atoms): 2,154 s on 16 vCPUs (Intel Xeon).", "optB88-vdW single points on 4 structures in the DFT code, with a search for lower electronic states (122 atoms): 2,257 s on 16 vCPUs (Intel Xeon).", "RPBE single points on 4 structures in the DFT code, with a search for lower electronic states (122 atoms): 2,143 s on 16 vCPUs (Intel Xeon).", "r²SCAN+rVV10 force constants by finite differences in the DFT code, 7 runs (114 to 122 atoms): 860 to 3,522 s each on 16 vCPUs (AMD EPYC, Intel Xeon).", "r²SCAN+rVV10 force constants by finite differences in the DFT code, 2 runs (2 to 8 atoms): 29 to 123 s each on 8 vCPUs (AMD EPYC)."]}